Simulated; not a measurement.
{"formula": "La2Ni3CuGa4", "space_group": "P-4m2", "property": "optical response and colour of a metal", "method": {"name": "r²SCAN", "program": "dft", "known_error": "In our tests on 21 metals, its reflectance near 633 nm missed the measured one by 4 percentage points in the median, but by 19 to 28 in copper, TiN and AuAl₂, and in an earlier test by 38 in VN."}, "notes": ["The spectrum is that of independent particles, without local fields or spin–orbit coupling. The free electrons' damping isn't calculated, but taken as 0.1 eV. The transitions between bands are smeared by 0.1 eV, and their lifetimes, which would smooth peaks and dips, are left out.", "A reflectance is a flat surface's at normal incidence, and the colour is that of its mirror reflection in daylight. They and ε are means over polarisations. The film is free-standing and has that mean ε, and the sunlight is AM1.5G. The sphere is far smaller than the wavelength, and a value for a range is a mean over photon energy.", "r²SCAN misplaces the f levels of La, so the transitions from or to them are unreliable.", "The lowest plasmon is taken as the first energy at which ε₁ rises through zero with an ε₂ under 2, or under 5 if that zero is sharp. The strongest peak of energy loss can lie far higher. Over 8 eV ε₁ often grazes zero, so the plasmon can be many eV wide, and another zero could have counted. Its energy hasn't been tested against measurement."], "structure": {"cell": {"a": 4.26, "c": 9.684}, "sites": [["La", "2g", 0, 0.5, 0.2481], ["Ni", "1a", 0, 0, 0], ["Ni", "2g", 0, 0.5, 0.6269], ["Cu", "1b", 0.5, 0.5, 0], ["Ga", "1c", 0.5, 0.5, 0.5], ["Ga", "1d", 0, 0, 0.5], ["Ga", "2g", 0, 0.5, 0.8761]], "relaxed_in": "r²SCAN", "starting_structure": "a calculated one from the Alexandria database"}, "values": {"unscreened_plasma_energy_of_free_electrons_eV": 4.25, "least_unscreened_plasma_energy_over_polarisations_eV": 3.05, "polarisation_of_plasmon_and_onset": "across c", "lowest_plasmon_eV": 13.37, "interband_onset_eV": null, "reflectance_percent": {"450 nm": 48, "550 nm": 53, "633 nm": 61, "650 nm": 62}, "permittivity_at_633_nm": {"ε1": -7.3, "ε2": 14}, "interband_ε2": {"0.5 eV": 84, "0.75 eV": 49, "1 eV": 36, "1.25 eV": 21, "1.5 eV": 21, "2 eV": 13, "3 eV": 11, "5 eV": 7.4}, "plasmonic_quality_−ε1/ε2_at_633_nm": 0.52, "colour_CIELAB": {"L*": 78, "a*": 5, "b*": 6, "C*": 7}, "sunlight_absorbed_by_an_opaque_piece_percent": 37, "daylight_through_a_10_nm_film_percent": 34, "width_of_hyperbolic_range_eV": 0.0, "absorption_of_a_small_sphere_in_water_um2_per_um3": {"400 to 700 nm": 22, "700 to 1350 nm": 5.4}, "mean_interband_ε2_from_800_to_2500_nm": 38}, "ground_state": {"method": "r²SCAN", "program": "dft", "energy_above_hull_meV_per_atom": 20, "magnetic_order": "none"}, "notes_on_the_results": {"notes": ["The free electrons' plasma energy is 4.25 eV (4.7 across c and 3.0 along c). The plasmon is given for light polarised across c, where the crystal conducts best. That polarisation's ε₁ first rises through zero at 3.63 eV, but with an ε₂ of 6.5 that is too damped to count as a plasmon. The lowest zero that is sharp, or has little loss, is the plasmon at 13.37 eV.", "Up to 8 eV, the mean ε₂ of the transitions between bands has local peaks of 9.4 at 4.4 eV and 7.0 at 6.2 eV. For light polarised across c, the ε₂ of the transitions between bands is already over 1 at 0.3 eV, the lowest energy that is looked at, so no onset is given. A clear window, in which it stays under 1 just above the plasmon, is looked for only where the plasmon lies under 5 eV.", "Between 0.5 and 5 eV, a small sphere of it in water absorbs with its most prominent peak at 3.56 eV, where its cross-section for each volume is 48 μm² per μm³ and ε is −0.58 + 6.5i for the polarisation that absorbs most. By 5 eV that cross-section has risen further, to 69. The sphere's plasmon needs ε₁ near −3.5 and a small ε₂.", "From 2.47 eV to 2.94 eV, ε₁ is negative for one polarisation and positive for another, and that is the widest of several such stretches. But to count as hyperbolic it has to be larger in size than ε₂ in both, and no such range is 0.05 eV wide. Within that stretch it comes nearest at 2.76 eV, where ε is −3.2 + 11i across c and 1.4 + 11i along c."]}, "run_times": {"this_property": ["r²SCAN single point with independent-particle optics (10 atoms, 384 k-points, 192-point k-mesh for the optics, 169 bands, k·p interpolation between the k-points): 2.4 min on 4 vCPUs (AMD EPYC)."]}}